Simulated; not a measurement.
{"material": "amorphous Si₁O₁.₇₁N₀.₁₉ on 4H-SiC", "family": "amorphous insulators on GaN and silicon carbide", "design": {"channel": "4H-SiC", "host": "Si", "guest": "Si", "share": 0.5, "nitrogen": 0.1}, "what": "one cell of amorphous Si₁O₁.₇₁N₀.₁₉", "formula": "N8O70Si41", "method": "Quenched from the melt with the learned potential PET-MAD, which also gave the vibrations, and relaxed with its cell in r²SCAN (our DFT code). The gap with vibrations is from one snapshot, so its difference from the gap at rest is noisy. A gap is at Γ. It passes over one filled level for every 20 anions, and up to as many empty ones that are spread over fewer than ten atoms. The optical permittivity is from r²SCAN in VASP.", "check_against_measurements": {"summary": "Barriers for holes were compared with 18 photoemission values from three groups, mostly of simple oxides on GaN. A change of insulator within one group's values was 0.63 eV off, against 1.03 eV for predicting no change, but among the metal oxides alone it was hardly better than predicting no change. Barriers for electrons failed the same check (1.6 eV off, no better than no change), and oxynitrides, the interface's own dipole and the other properties are unchecked.", "properties": {"barrier for holes": {"bar": "missed, with an error in a change of 0.63 eV, where 0.5 was allowed and predicting no change gives 1.03", "least_change_taken_as_resolved": "0.65 eV"}}, "failed": {"barrier for electrons": "an error in a change of 1.63 eV, against a bar of 0.50 and 1.60 for predicting no change"}}, "known_limit": "Against 12 measured cases on GaN and SiC, ten of this method's conduction edges were within about 0.8 eV, as often high as low. MgO's was about 3 eV too low, and that of an oxide of Al and Ti 1.5 eV too high. So a change in the barrier for electrons between insulators was no better than predicting none.", "caveats": ["By our own rule, a cell is partly crystallised if its cations' strongest Bragg peak is over half a perfect crystal's. Glassy ones have 0.15 to 0.4 of it, and some lie between.", "The hybrid's gaps of these glasses can miss those of real films by about 2 eV either way. Silica's is 9.9 eV against a measured 8.9 (Afanas'ev and Stesmans, 2000), and MgO's barriers on GaN are 2.3 eV for holes and 0.1 for electrons, against a measured 1.2 and 2.8 (Supardan and colleagues, 2019)."], "quench_ps": 13.8, "partly_crystallised": false, "density_g_cm3": 2.228, "optical_permittivity_zz": 2.252, "gap_ev": {"r2scan": 4.942, "hse06": 5.839, "dielectric_dependent_pbe0": 8.356, "dielectric_dependent_pbe0_with_vibrations": 8.15}, "cations": {"Si": {"anions_around": 3.951, "median_bond_angstrom": 1.626}}, "largest_force_left_ev_angstrom": 0.022, "structure_from_learned_potential": {"lattice_angstrom": [[12.126, 0.0, 0.0], [0.0, 12.126, 0.0], [0.0, 0.0, 12.126]], "sites_fractional": [["O", 0.6261, 0.1779, 0.8685], ["Si", 0.1988, 0.6862, 0.307], ["O", 0.3226, 0.1665, 0.1773], ["O", 0.8674, 0.5275, 0.9338], ["Si", 0.8314, 0.9515, 0.0229], ["O", 0.9671, 0.8241, 0.2425], ["Si", 0.6213, 0.5019, 0.7825], ["O", 0.9637, 0.9383, 0.0068], ["O", 0.641, 0.0255, 0.698], ["Si", 0.7161, 0.8016, 0.4444], ["O", 0.1451, 0.4885, 0.7718], ["O", 0.355, 0.7812, 0.5936], ["N", 0.4883, 0.6003, 0.2711], ["O", 0.77, 0.1748, 0.3459], ["O", 0.2421, 0.7751, 0.0531], ["O", 0.114, 0.2581, 0.5146], ["O", 0.981, 0.2188, 0.3434], ["O", 0.5407, 0.4829, 0.6745], ["Si", 0.6032, 0.0046, 0.5701], ["Si", 0.1985, 0.2571, 0.6199], ["O", 0.0756, 0.5211, 0.9769], ["O", 0.7753, 0.2328, 0.7349], ["O", 0.7111, 0.3197, 0.4965], ["O", 0.7667, 0.9114, 0.915], ["O", 0.551, 0.5549, 0.8831], ["Si", 0.7432, 0.8001, 0.8507], ["Si", 0.5326, 0.6742, 0.9395], ["O", 0.9394, 0.5533, 0.7284], ["Si", 0.2772, 0.2904, 0.2135], ["Si", 0.3058, 0.436, 0.0396], ["O", 0.6271, 0.7249, 0.3786], ["Si", 0.3206, 0.6648, 0.5359], ["O", 0.2341, 0.6882, 0.4358], ["Si", 0.8741, 0.1868, 0.0346], ["Si", 0.9555, 0.5441, 0.0348], ["O", 0.7966, 0.0787, 0.0325], ["N", 0.2305, 0.3454, 0.0963], ["Si", 0.0615, 0.0294, 0.9897], ["O", 0.2685, 0.937, 0.481], ["Si", 0.8116, 0.5135, 0.2245], ["O", 0.0011, 0.1505, 0.0072], ["O", 0.4937, 0.0053, 0.8557], ["O", 0.3177, 0.0321, 0.7422], ["Si", 0.7122, 0.7001, 0.6514], ["O", 0.7299, 0.8136, 0.7189], ["Si", 0.3866, 0.8793, 0.5074], ["O", 0.3638, 0.3831, 0.2751], ["Si", 0.0928, 0.0981, 0.7451], ["N", 0.4398, 0.6045, 0.4857], ["Si", 0.7235, 0.2692, 0.8506], ["Si", 0.2869, 0.7608, 0.9281], ["O", 0.1329, 0.0785, 0.4112], ["O", 0.2716, 0.5874, 0.2525], ["O", 0.7784, 0.7224, 0.5348], ["N", 0.7293, 0.5877, 0.7427], ["Si", 0.389, 0.0839, 0.6425], ["Si", 0.5484, 0.5618, 0.5658], ["O", 0.7917, 0.866, 0.3571], ["O", 0.1966, 0.6801, 0.8697], ["O", 0.2891, 0.1418, 0.5626], ["O", 0.8519, 0.721, 0.8628], ["O", 0.2578, 0.377, 0.6143], ["Si", 0.95, 0.4652, 0.6262], ["O", 0.1874, 0.2676, 0.3091], ["O", 0.5458, 0.6776, 0.0722], ["N", 0.1635, 0.9978, 0.0873], ["O", 0.7966, 0.4375, 0.3351], ["Si", 0.2937, 0.0641, 0.0957], ["O", 0.0739, 0.6466, 0.2883], ["O", 0.9711, 0.6667, 0.0898], ["Si", 0.9676, 0.6925, 0.2222], ["Si", 0.4977, 0.6889, 0.3829], ["Si", 0.744, 0.1927, 0.4749], ["N", 0.1649, 0.2135, 0.7403], ["O", 0.1192, 0.019, 0.6308], ["O", 0.3325, 0.085, 0.9681], ["O", 0.8529, 0.4849, 0.5376], ["O", 0.8153, 0.2713, 0.9485], ["O", 0.4796, 0.1627, 0.7014], ["Si", 0.1029, 0.2085, 0.3913], ["Si", 0.3803, 0.5122, 0.238], ["O", 0.9102, 0.4701, 0.1382], ["Si", 0.8816, 0.1631, 0.2754], ["Si", 0.889, 0.2159, 0.6691], ["O", 0.4053, 0.4982, 0.1032], ["O", 0.1048, 0.0281, 0.8616], ["O", 0.7926, 0.8901, 0.1361], ["O", 0.6256, 0.7561, 0.8946], ["O", 0.264, 0.5899, 0.6273], ["N", 0.4604, 0.9876, 0.5644], ["O", 0.6698, 0.3895, 0.8333], ["O", 0.6436, 0.5169, 0.4826], ["O", 0.9448, 0.3378, 0.6651], ["O", 0.5853, 0.6823, 0.6155], ["O", 0.0715, 0.4895, 0.5743], ["O", 0.8596, 0.6324, 0.2719], ["Si", 0.2328, 0.8773, 0.1395], ["Si", 0.185, 0.4855, 0.6455], ["Si", 0.3593, 0.0015, 0.8661], ["Si", 0.7527, 0.4411, 0.4607], ["O", 0.6525, 0.8955, 0.5147], ["O", 0.3022, 0.8834, 0.8814], ["O", 0.3473, 0.9504, 0.1491], ["O", 0.436, 0.8109, 0.3998], ["N", 0.6938, 0.5289, 0.1589], ["O", 0.4072, 0.7072, 0.9161], ["O", 0.2117, 0.8097, 0.254], ["Si", 0.5848, 0.5984, 0.1686], ["Si", 0.5658, 0.0942, 0.7854], ["O", 0.8532, 0.168, 0.5487], ["O", 0.8706, 0.2298, 0.1607], ["Si", 0.8501, 0.5934, 0.819], ["Si", 0.1918, 0.0358, 0.5218], ["Si", 0.1689, 0.5496, 0.8855], ["Si", 0.8619, 0.905, 0.2508], ["O", 0.9604, 0.1238, 0.7316], ["O", 0.2856, 0.4945, 0.9257], ["O", 0.9036, 0.0314, 0.2592], ["O", 0.6412, 0.113, 0.5027]]}, "structure_after_r2scan": {"lattice_angstrom": [[12.339, -0.06, 0.013], [-0.06, 12.009, -0.174], [0.013, -0.174, 11.988]], "sites_fractional": [["O", 0.6275, 0.1811, 0.8748], ["Si", 0.2012, 0.6894, 0.303], ["O", 0.3123, 0.1745, 0.1812], ["O", 0.8687, 0.5245, 0.9263], ["Si", 0.8319, 0.951, 0.0246], ["O", 0.9668, 0.8218, 0.2493], ["Si", 0.6243, 0.4981, 0.7763], ["O", 0.9612, 0.9371, 0.0043], ["O", 0.6353, 0.0244, 0.7034], ["Si", 0.7148, 0.8017, 0.4423], ["O", 0.1394, 0.4905, 0.7652], ["O", 0.3592, 0.7814, 0.5933], ["N", 0.4904, 0.5979, 0.2651], ["O", 0.7727, 0.1692, 0.3482], ["O", 0.2457, 0.7756, 0.0553], ["O", 0.1109, 0.2498, 0.5275], ["O", 0.9824, 0.2158, 0.3539], ["O", 0.5455, 0.476, 0.6666], ["Si", 0.6016, 0.0048, 0.5726], ["Si", 0.2007, 0.2553, 0.628], ["O", 0.0722, 0.5218, 0.9731], ["O", 0.7816, 0.2266, 0.7425], ["O", 0.7151, 0.3195, 0.4992], ["O", 0.7629, 0.914, 0.9168], ["O", 0.5513, 0.5533, 0.8755], ["Si", 0.7393, 0.8004, 0.8507], ["Si", 0.5314, 0.6734, 0.9348], ["O", 0.9395, 0.5629, 0.7211], ["Si", 0.2671, 0.2988, 0.2202], ["Si", 0.2944, 0.4314, 0.0387], ["O", 0.6263, 0.7252, 0.3729], ["Si", 0.3243, 0.6632, 0.5326], ["O", 0.2398, 0.6875, 0.432], ["Si", 0.8759, 0.189, 0.04], ["Si", 0.9532, 0.542, 0.0303], ["O", 0.7996, 0.0794, 0.0404], ["N", 0.2154, 0.3517, 0.1048], ["Si", 0.0586, 0.0286, 0.99], ["O", 0.2717, 0.9353, 0.4819], ["Si", 0.8135, 0.5105, 0.2216], ["O", 0.9992, 0.151, 0.0078], ["O", 0.4902, 0.0104, 0.8635], ["O", 0.3196, 0.0305, 0.7429], ["Si", 0.7132, 0.6973, 0.6473], ["O", 0.7333, 0.8122, 0.7173], ["Si", 0.3881, 0.8794, 0.5067], ["O", 0.357, 0.3908, 0.278], ["Si", 0.0957, 0.0996, 0.7477], ["N", 0.4426, 0.602, 0.4825], ["Si", 0.7266, 0.2697, 0.856], ["Si", 0.2896, 0.7595, 0.9288], ["O", 0.1402, 0.0773, 0.4092], ["O", 0.2765, 0.5969, 0.2397], ["O", 0.7761, 0.7204, 0.5289], ["N", 0.7309, 0.5841, 0.7368], ["Si", 0.39, 0.0859, 0.6455], ["Si", 0.5506, 0.5581, 0.5603], ["O", 0.7903, 0.8686, 0.3579], ["O", 0.1989, 0.6784, 0.8696], ["O", 0.2908, 0.1432, 0.5666], ["O", 0.8446, 0.7209, 0.8672], ["O", 0.2562, 0.3769, 0.6139], ["Si", 0.9505, 0.4685, 0.6202], ["O", 0.1839, 0.2761, 0.3216], ["O", 0.5479, 0.675, 0.0685], ["N", 0.1596, 0.9987, 0.0872], ["O", 0.7937, 0.4299, 0.3277], ["Si", 0.2862, 0.0694, 0.0978], ["O", 0.0788, 0.6456, 0.2848], ["O", 0.9679, 0.6654, 0.0903], ["Si", 0.9703, 0.6891, 0.2252], ["Si", 0.4993, 0.6877, 0.3798], ["Si", 0.7457, 0.1906, 0.4784], ["N", 0.1711, 0.2139, 0.7503], ["O", 0.1222, 0.0191, 0.6304], ["O", 0.3261, 0.0898, 0.97], ["O", 0.8559, 0.486, 0.5297], ["O", 0.8148, 0.2735, 0.9572], ["O", 0.4789, 0.1655, 0.7088], ["Si", 0.1033, 0.2072, 0.3987], ["Si", 0.3797, 0.5154, 0.2307], ["O", 0.9082, 0.4659, 0.1315], ["Si", 0.8851, 0.1619, 0.2806], ["Si", 0.8919, 0.2169, 0.6716], ["O", 0.4006, 0.4895, 0.0953], ["O", 0.1027, 0.0255, 0.8611], ["O", 0.7966, 0.8852, 0.1361], ["O", 0.6205, 0.7589, 0.8892], ["O", 0.2626, 0.5902, 0.6219], ["N", 0.4611, 0.9905, 0.5636], ["O", 0.6744, 0.3893, 0.8315], ["O", 0.6461, 0.5157, 0.4755], ["O", 0.9411, 0.3428, 0.6654], ["O", 0.5872, 0.6796, 0.6149], ["O", 0.071, 0.4877, 0.5664], ["O", 0.8669, 0.6259, 0.2779], ["Si", 0.2299, 0.8812, 0.1413], ["Si", 0.1824, 0.4865, 0.6388], ["Si", 0.3581, 0.003, 0.8686], ["Si", 0.7541, 0.4396, 0.456], ["O", 0.6503, 0.8938, 0.5165], ["O", 0.3046, 0.8824, 0.8827], ["O", 0.3408, 0.9583, 0.152], ["O", 0.4376, 0.8096, 0.3973], ["N", 0.6998, 0.5354, 0.1553], ["O", 0.4073, 0.7045, 0.9153], ["O", 0.2082, 0.8161, 0.2568], ["Si", 0.5897, 0.5994, 0.1656], ["Si", 0.5629, 0.0967, 0.7921], ["O", 0.8531, 0.1652, 0.551], ["O", 0.877, 0.2328, 0.1687], ["Si", 0.849, 0.5941, 0.8148], ["Si", 0.1954, 0.0352, 0.5216], ["Si", 0.1655, 0.5482, 0.883], ["Si", 0.8637, 0.9029, 0.2525], ["O", 0.9673, 0.1289, 0.731], ["O", 0.2758, 0.4868, 0.9231], ["O", 0.9082, 0.0299, 0.259], ["O", 0.6429, 0.1131, 0.5079]]}, "run_times": ["r²SCAN and HSE06 on the channel's crystal in our DFT code (8 atoms): 8 s on 16 vCPUs (Intel Xeon).", "melt, quench and vibrations of the glass with PET-MAD, 6 runs (119 atoms): 1,652 to 2,579 s each on 4 vCPUs (AMD EPYC).", "r²SCAN relaxation of the glass in our DFT code, 6 runs (119 atoms): 101 to 241 s each on 16 vCPUs (AMD EPYC, Intel Xeon).", "levels of the glass in our DFT code, once with HSE06 and twice with dielectric-dependent PBE0, 6 runs (119 atoms): 208 to 285 s each on 16 vCPUs (AMD EPYC).", "melt and quench of the insulator on the channel with PET-MAD, 10 runs (290 atoms): 1,496 to 2,733 s each on 16 vCPUs (AMD EPYC).", "r²SCAN relaxation of the stack in our DFT code, 10 runs (386 atoms): 144 to 553 s each on 16 vCPUs (AMD EPYC, Intel Xeon)."]}